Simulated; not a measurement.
{"formula": "Tb3FeAlS7", "space_group": "P6_3", "property": "lattice thermal conductivity", "of": {"temperature_K": 300}, "method": {"name": "the phonons' Boltzmann equation with three-phonon, four-phonon and isotope scattering but none by spins, and wave-like tunnelling between branches, on forces from r²SCAN", "program": "Our DFT code, phono3py 4.13 and FourPhonon 1.3, with our own scripts for the force constants", "known_error": "In our test of r²SCAN near 300 K on 7 crystals with such strongly damped phonons, it was typically a factor of 1.4 from the measured value, and mostly too low. None of those was a metal or a magnet, or held hydrogen."}, "notes": ["The crystal is taken as perfectly ordered, and any mixing of its elements on one kind of site, as in a solid solution, would usually lower the conductivity, and greatly if their masses differ widely.", "The conductivity is a mean over directions, for the perfect lattice as it is at 0 K, whether or not that survives to this temperature.", "The force constants were fitted to the forces in 30 randomly displaced supercells, with Born charges found by perturbation theory in our DFT code with PBEsol+U, on the crystal as relaxed in that, with a U of 3.5 eV on Fe.", "The strongest bonds set the cubic forces' share, which says little of a loosely held atom.", "The carriers' medians are weighted by the heat that each mode carries, and that of the free path needn't be the product of the other two. These medians follow whichever modes still carry the heat, so more scattering can raise them.", "Branches are counted from the lowest at each wavevector.", "The phonons' mesh has 225 wavevectors, and a listed mode's share of the heat is that of all its equivalent wavevectors together. The modes nearest Γ also stand for the longer waves that the mesh misses, so their shares, and those of the lowest frequencies, depend on the mesh. The four-phonon rates are sampled at random, so the lifetime and share of a mode that is scattered mostly that way can be far off.", "Tunnelling between branches is in the conductivity, and is left out of the shares of the heat and of the medians.", "The 4f levels of Tb, which scatter phonons and hold heat in a real crystal, are left out.", "An element's sites are numbered in the order in which the structure lists them.", "The heat capacity and the diffusivity too are the vibrations' alone.", "Wavevectors q are in the reciprocal axes of the conventional cell.", "Our tests of these vibrations against measurement had no crystal with a partly filled 4f shell in the core.", "The remaining notes are on the crystal's structure and ground state.", "Tb is calculated as trivalent, with its 4f electrons held in the core, so their moment and levels are left out. Its PAW file is pslibrary's, regenerated with an added f projector that was set by agreement with VASP.", "r²SCAN can choose the wrong magnetic order, or give one to a crystal that really has none."], "caution": "Some of these results are doubtful; see the notes after them.", "values": {"conductivity_W_per_m_K": 0.7, "conductivity_by_axis_W_per_m_K": {"a": 0.6, "b": 0.6, "c": 0.91}, "isotopically_pure_conductivity_W_per_m_K": 0.7, "conductivity_in_100_nm_grains_W_per_m_K": 0.61, "conductivity_by_axis_within_one_100_nm_grain_W_per_m_K": {"a": 0.54, "b": 0.54, "c": 0.74}, "frequency_below_which_heat_is_carried_in_100_nm_grains_cm-1": {"50%": 41, "90%": 176}, "percent_of_heat_by_the_lowest_three_branches_in_100_nm_grains": 62, "lattice_thermal_diffusivity_mm2_per_s": 0.38, "isochoric_heat_capacity_MJ_per_m3_K": 1.83, "heat_carriers": {"median_free_path_nm": 11, "median_speed_km_per_s": 2.3, "median_lifetime_ps": 4.0, "percent_of_heat_capacity_that_carries_half_the_heat": 0.31}, "frequency_below_which_heat_is_carried_cm-1": {"50%": 33, "90%": 146}, "percent_of_heat_by_frequency_cm-1": {"0 to 25": 28, "25 to 50": 42, "50 to 75": 13, "75 to 100": 3, "100 to 125": 1, "125 to 150": 3, "150 to 175": 2, "175 to 200": 2, "200 to 225": 1, "over 225": 4}, "percent_of_heat_by_branch": {"1": 10, "2": 32, "3": 28, "4": 3, "5": 3, "6": 2, "7 to 72": 23}, "modes_that_carry_the_most_heat": [{"branch": 3, "at": "q = (0, 0, 1/9)", "equivalent_wavevectors": 2, "frequency_cm-1": 27, "speed_km_per_s": 4.4, "lifetime_ps": 31, "percent_of_heat": 16.1}, {"branch": 2, "at": "q = (1/5, 0, 0)", "equivalent_wavevectors": 6, "frequency_cm-1": 22, "speed_km_per_s": 2.6, "lifetime_ps": 20, "percent_of_heat": 14.9}, {"branch": 3, "at": "q = (1/5, 0, 1/9)", "equivalent_wavevectors": 12, "frequency_cm-1": 43, "speed_km_per_s": 3.4, "lifetime_ps": 3.4, "percent_of_heat": 6.9}, {"branch": 2, "at": "q = (1/5, 0, 1/9)", "equivalent_wavevectors": 12, "frequency_cm-1": 22, "speed_km_per_s": 2.1, "lifetime_ps": 5.5, "percent_of_heat": 4.4}, {"branch": 3, "at": "q = (1/5, 0, 0)", "equivalent_wavevectors": 6, "frequency_cm-1": 33, "speed_km_per_s": 3.6, "lifetime_ps": 2.8, "percent_of_heat": 4.0}, {"branch": 1, "at": "q = (0, 0, 1/9)", "equivalent_wavevectors": 2, "frequency_cm-1": 15, "speed_km_per_s": 2.5, "lifetime_ps": 16, "percent_of_heat": 2.8}, {"branch": 2, "at": "q = (0, 0, 1/9)", "equivalent_wavevectors": 2, "frequency_cm-1": 15, "speed_km_per_s": 2.4, "lifetime_ps": 16, "percent_of_heat": 2.6}, {"branch": 2, "at": "q = (2/5, 0, 1/9)", "equivalent_wavevectors": 12, "frequency_cm-1": 39, "speed_km_per_s": 2.0, "lifetime_ps": 5.1, "percent_of_heat": 2.5}], "heat_capacity_weighted_anharmonic_linewidth_percent_of_frequency": 7.2, "cubic_forces_at_classical_thermal_displacements_percent_of_harmonic": 18, "four_phonon_percent_of_heat_carrying_phonons_scattering": 23, "tunnelling_percent_of_conductivity": 41}, "structure": {"cell": {"a": 9.633, "c": 6.147}, "sites": [["Tb", "6c", 0.1542, 0.3776, 0], ["Fe", "2a", 0, 0, 0.1731], ["Al", "2b", "1/3", "2/3", 0.5761], ["S", "2b", "1/3", "2/3", 0.2133], ["S", "6c", 0.1018, 0.2374, 0.4138], ["S", "6c", 0.0914, 0.5698, 0.7296]], "relaxed_in": "r²SCAN", "starting_structure": "a calculated one from the Materials Project"}, "ground_state": {"method": "r²SCAN", "program": "our DFT code", "energy_above_hull_meV_per_atom": 13, "magnetic_order_without_4f_moments": "antiferromagnetic", "kind_of_order_is_decided_in_this_method": false}, "notes_on_the_results": {"notes": ["The forces are those of the antiferromagnetic state that was calculated, at 0 K. Its spins then have less symmetry than the crystal, so the fit averages the force constants over their domains, and misses the harmonic forces by 2.5%. Heat that the spins carry is left out, and so is their scattering of phonons. That scattering would lower the lattice's part, above all where the spins are disordered. In our test at 300 K, MnF₂, MnO and MnTe, and NiO and Fe₂O₃ with a U, came out at 0.7 to 1.4 times their measured conductivities, but Cr₂O₃ at 3.4 times.", "The conductivity would be 22% higher without four-phonon scattering, and unchanged in the relaxation-time approximation.", "Our own correction for the longest sound waves, which phono3py's mesh samples poorly, gives 12% of the conductivity.", "The grains' walls are taken to scatter every phonon. The conductivity in grains includes 0.29 W/(m K) of tunnelling, which was calculated again with the walls' scattering added to the modes' widths. The values by axis within one grain include tunnelling.", "Tunnelling isn't calculated again for the mean values without four-phonon scattering and with one isotope of each element, but is held at 0.29 W/(m K).", "By the fitted force constants, the lowest optical mode at Γ is 47 cm⁻¹, moving the atoms mostly perpendicular to c, with 89% of its kinetic energy on Tb and 11% on S; and the lowest mode of the waves that double the cell, at M, is 32 cm⁻¹, moving the atoms mostly perpendicular to c, with 76% of its kinetic energy on Tb and 19% on S (11% on S3). Under 40 cm⁻¹ the fit can be off by tens of cm⁻¹, and can hide a weak instability. A mode can be low because its atoms are heavy, so these shares needn't show which atom is held most loosely.", "At 300 K its phonons are strongly damped. Heat then also shifts their frequencies, which is left out, and can change the value by a third or more.", "A separate calculation of its harmonic spectrum, by frozen waves, found no imaginary mode at its own wavevectors.", "The remaining notes are on the crystal's structure and ground state.", "The crystal's relaxation moved far from the starting structure.", "The magnetic order is undecided, since the states that were compared may fill their orbitals differently.", "A distortion to a lower symmetry strains the crystal by up to 0.5% and shifts atoms by up to 0.04 Å, which is averaged out in the structure that is given.", "Without a U, the gap in r²SCAN of a compound with moments on an open d shell can be several times too narrow."]}, "run_times": {"this_property": ["Drawing of randomly displaced supercells: 4 s on 4 vCPUs (AMD EPYC).", "Our DFT code, r²SCAN single point, 34 runs (spin-polarised): from 1.7 min (144 atoms, 2 k-points) to 39 min (240 atoms, 2×2×2 k-mesh) on 16 vCPUs (AMD EPYC), summing to 3.8 h.", "Our DFT code, PBEsol+U single point, 4 runs (spin-polarised): from 73 s (24 atoms, 90 k-points) to 5.7 min (48 atoms, 48 k-points) on 16 vCPUs (AMD EPYC), summing to 11 min.", "Our DFT code, PBEsol+U search for the lowest filling of the orbitals (48 atoms, 4 k-points, spin-polarised, light settings): 86 s on 16 vCPUs (AMD EPYC).", "Our DFT code, PBEsol+U relaxation (48 atoms, 12 k-points, spin-polarised, 7 steps): 7.7 min on 16 vCPUs (AMD EPYC).", "Our DFT code, PBEsol+U single point with band energies, 4 runs (24 atoms, 90 k-points, spin-polarised): from 93 s (bands at 30 k-points) to 2.3 min (bands at 108 k-points) on 16 vCPUs (AMD EPYC), summing to 7.5 min.", "Our DFT code, PBEsol+U DFPT permittivity and Born charges with their ground state (24 atoms, 36 k-points, 288-point k-mesh for the field's response in a reduced basis, spin-polarised): 9.3 min on 32 vCPUs (Intel Xeon).", "phono3py and FourPhonon, phonon Boltzmann transport with three-phonon scattering and randomly sampled four-phonon processes, after a fit of force constants to given forces (24 atoms, 225 three-phonon q-points): 2.9 min on 16 vCPUs (Intel Xeon).", "Together these used 75 vCPU-hours."]}}